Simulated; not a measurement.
{"formula": "Nb3SI3Br4", "space_group": "P3m1", "property": "band gap", "method": {"name": "HSE06, without phonons or spin–orbit coupling, but for the values that name the coupling", "program": "dft", "known_error": "We have no test on such crystals, and in our tests on other compounds of early transition metals HSE06 was usually wider than the measured gap, mostly an edge of absorption, by 0.4 to 1.0 eV."}, "notes": ["The change that spin–orbit coupling makes to the gap is from HSE06 made self-consistent with it."], "structure": {"cell": {"a": 7.358, "c": 6.541}, "sites": [["Nb", "3d", 0.1311, 0.8689, 0], ["S", "1a", 0, 0, 0.2621], ["I", "3d", 0.5025, 0.4975, 0.2458], ["Br", "1b", "1/3", "2/3", 0.797], ["Br", "3d", 0.8332, 0.1668, 0.7433]], "relaxed_in": "r²SCAN+rVV10", "starting_structure": "a calculated one, made by putting other elements into a structure from the Materials Project or the Crystallography Open Database and relaxing it with the learned potential PET-OMat"}, "values": {"band_gap_eV": 1.52, "gap_type": "direct", "valence_top_at": "Γ", "conduction_bottom_at": "Γ", "least_direct_gap_eV": 1.52, "band_gap_with_spin_orbit_eV": 1.37, "least_direct_gap_with_spin_orbit_eV": 1.37}, "ground_state": {"method": "r²SCAN+rVV10", "program": "dft", "energy_above_hull_meV_per_atom": 13, "band_gap_eV": 0.91, "band_gap_with_spin_orbit_eV": 0.82, "magnetic_order": "none"}, "run_times": {"this_property": ["HSE06 single point with band energies, 2 runs (11 atoms): 10 s (18 k-points, bands at 1 k-point) and 1.8 min (4×4×4 k-mesh, bands at 4 k-points) on 16 vCPUs.", "HSE06+SOC single point with band energies (11 atoms, 18 k-points, bands at 1 k-point): 2.5 min on 16 vCPUs (Intel Xeon).", "Together these used 71 vCPU-minutes."]}}